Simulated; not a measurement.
{"fragment": "W((CH3)3CN)2(CH3NCH2)(N(CH3)2)", "formula": "WC12H29N4", "face": "W(110)", "about": "Part of a network of reactions for the thermal atomic layer deposition of W on itself. The slab was cut from the crystal at rev-vdW-DF2's lattice (a = 3.172 Å), and is 6.7 Å thick, with its lowest 50% of atoms held. In rev-vdW-DF2's tests of this slab with Cl, CO and an adatom, a finer k-mesh than the energies' moved an energy of adsorption by up to 0.04 eV (2.1%), a wider cell (where the site was the same) by 0.010 eV (0.5%), and more held layers by 0.02 eV (0.8%), where the percentages are of those energies' mean size.", "method": "Plane-wave PAW DFT. rev-vdW-DF2 made the structures and vibrations, from starts that learned potentials proposed, and r²SCAN+rVV10, optB88-vdW and RPBE are single points on those structures. optB88-vdW is close kin to rev-vdW-DF2, so their agreement shows little, and RPBE has no dispersion, so it binds large fragments too weakly. A star marks what is adsorbed. Each fragment is alone in its cell on a clean face, where a film that grows is crowded and rough. Energies are electronic, with no zero-point energy unless they say so. The slab is W100, with its lowest 50 atoms held, in a cell of 1.78 nm² by 25 Å, with a dipole correction. Its k-mesh is 2×2 shifted for structures and 3×3 shifted for energies, which are extrapolated from a Gaussian smearing of 0.2 eV. Each energy had a search for lower electronic states. rev-vdW-DF2's also tested for a magnet, and the other methods have spin only where it found one. Free molecules and solids were relaxed in rev-vdW-DF2 too, in cells and meshes of their own, and each method has one cutoff for them and the slab. Atoms count as bonded within 1.22 times the sum of their covalent radii plus 0.1 Å, and hollows of different stacking aren't told apart. Wavenumbers are with the slab held still, so by the reduced mass the stretch of a bond to one of its atoms is too low, by up to about half where that atom is much the lighter.", "search": "The learned potential PET-MAD relaxed 112 starts, which were made by docking it at random sites. It then tried 96 changes to the lowest. Another learned potential relaxed 144 more starts. DFT relaxed 4 of the proposed structures.", "known_errors": ["Against 9 binding energies of H, O and small molecules on Ru, Rh and Ir, derived from measurements, the mean absolute error was 0.33 eV (29% of the mean size) in rev-vdW-DF2, 0.49 (43%) in r²SCAN+rVV10, 0.33 (29%) in optB88-vdW and 0.29 (25%) in RPBE. In rev-vdW-DF2, all of them were too strong. RPBE's error is mostly that of NH₃ and two alkanes, which it binds too weakly or not at all. In rev-vdW-DF2, 7 differences between them of over 0.2 eV (0.61 on average) were 25% off, and 100% had the right sign. So rev-vdW-DF2 missed our pass mark (0.2 eV and 25%, with differences under 50% off and 85% right in sign). Trends between faces are barely tested. No measured case had a halogen, a precursor or a large ligand, or was on Mo or a compound.", "In all 26 whole reactions that were checked against tabulated enthalpies (of metal halides, carbonyls and RuO₄), all four methods put the way from the gaseous precursor to the film too far uphill, by a mean 1.6 to 1.9 eV a molecule (47% to 57% of the mean size). Their spread doesn't show this error, and how it's shared among the steps is unknown.", "A random 75 early fragments were searched again, about three times as hard and from another seed. In rev-vdW-DF2 that found a state over 0.1 eV lower (3% of a mean formation energy) in 6 of them, by at most 0.8 eV. The larger ones among them had had about 50 to 65 starts on PET-MAD, where later ones have 112."], "first_starts_that_became_something_else_on_PET-MAD": {"W((CH3)3CN)2(N(CH3)2)* + CH3NCH2*": 17, "W((CH3)3CN)2(CH3NCH2)* + N(CH3)2*": 7, "W((CH3)3CN)(CH3NCH2)(N(CH3)2)* + (CH3)3CN*": 6, "W(CH3C(CH3)2NCH2NCH3)((CH3)3CN)(N(CH3)2)*": 1}, "formation_energy_eV": {"reaction": "W(solid) + 12 CH4(g) + 4 NH3(g) → W((CH3)3CN)2(CH3NCH2)(N(CH3)2)* + 15.5 H2(g)", "rev-vdW-DF2": 5.18, "r²SCAN+rVV10": 6.0, "optB88-vdW": 4.83, "RPBE": 11.59, "range": "6.76 eV, 98% of their mean size (1.17 eV without RPBE)", "signs": "agree"}, "in_rev-vdW-DF2": {"bonded": "W to 4 W; C to 3 W; N to 1 W (×3)", "bonds_to_the_slab_Å": {"W1–W(s)": [2.63, 2.83, 2.86, 3.21], "C2–W(s)": [2.36, 2.4, 2.44], "N5–W(s)": [2.11], "N23–W(s)": [1.99], "N37–W(s)": [2.0]}, "own_bonds_Å": {"W1–N5": 2.42, "C2–N5": 1.47, "N5–C6": 1.47, "C10–C14": 1.53, "C14–C15": 1.54, "C14–C19": 1.53, "W1–N23": 1.99, "C14–N23": 1.49, "C24–C28": 1.54, "C28–C29": 1.53, "C28–C33": 1.54, "W1–N37": 2.02, "C28–N37": 1.49, "W1–N42": 2.0, "C38–N42": 1.45, "N42–C43": 1.45}, "bader_charge_e": -1.61, "bader_charges_e": {"W1": 1.47, "C2": -0.17, "N5": -1.07, "C6": 0.31, "C10": 0.01, "C14": 0.35, "C15": 0.01, "C19": 0.01, "N23": -1.17, "C24": -0.0, "C28": 0.35, "C29": 0.02, "C33": 0.02, "N37": -1.17, "C38": 0.34, "N42": -1.11, "C43": 0.33}, "work_function_eV": {"clean": 5.04, "with_it": 3.75}, "d_band_centre_of_the_bonded_atoms_when_clean_eV": 0.01, "largest_move_of_a_slab_atom_Å": 0.3, "wavenumbers_cm-1": "54 62 71 88 93 103 105 107 125 136 154 161 164 170 181 192 206 216 228 232 240 245 252 259 271 274 275 288 304 308 313 321 323 347 352 379 380 400 408 474 480 495 513 516 527 534 562 599 622 771 777 826 867 886 887 892 895 918 933 938 947 967 982 1000 1006 1025 1027 1053 1077 1094 1104 1125 1131 1136 1142 1164 1176 1178 1183 1199 1222 1266 1292 1308 1321 1330 1350 1359 1373 1376 1378 1384 1394 1399 1403 1406 1412 1418 1419 1421 1423 1428 1434 1438 1441 1443 1449 1452 1460 2543 2689 2720 2729 2844 2849 2852 2854 2865 2892 2901 2916 2918 2943 2959 2961 2967 2969 2970 2977 3003 3023 3048 3048 3050 3056 3057 3071 3077", "poses_and_their_eV_above_it_on_the_structures_mesh": [["W to 4 W; C to 3 W; N to 1 W (×3)", 0.0], ["W to 4 W; C to 1 W; N to 2 W; N to 1 W (×2)", 0.15], ["W to 4 W; C to 1 W; N to 2 W (×2); N to 1 W; H to 1 W", 0.4], ["W to 4 W; C to 3 W; H to 1 W; N to 1 W (×4)", 0.42]], "structure_Å": "W1 0.00 0.00 2.25; C2 -3.26 0.72 1.77; H3 -3.33 -0.37 2.11; H4 -4.15 1.25 2.21; N5 -2.01 1.35 2.21; C6 -2.27 2.51 3.08; H7 -2.51 2.21 4.11; H8 -3.11 3.11 2.69; H9 -1.38 3.15 3.08; C10 2.92 2.26 3.45; H11 3.38 2.88 4.23; H12 3.44 2.48 2.50; H13 3.08 1.21 3.70; C14 1.42 2.56 3.32; C15 0.74 2.16 4.64; H16 -0.28 2.57 4.73; H17 1.32 2.53 5.50; H18 0.68 1.06 4.74; C19 1.26 4.07 3.13; H20 1.98 4.47 2.38; H21 1.46 4.61 4.07; H22 0.25 4.35 2.79; N23 0.85 1.79 2.18; C24 4.04 -1.28 3.16; H25 4.46 -1.72 2.22; H26 4.17 -0.20 3.14; H27 4.66 -1.70 3.97; C28 2.57 -1.71 3.32; C29 2.51 -3.23 3.17; H30 3.02 -3.56 2.23; H31 1.48 -3.62 3.17; H32 3.08 -3.72 3.97; C33 2.11 -1.35 4.75; H34 2.72 -1.90 5.48; H35 1.06 -1.60 4.90; H36 2.25 -0.28 4.95; N37 1.72 -1.05 2.29; C38 -1.81 -0.64 4.64; H39 -1.71 0.44 4.74; H40 -2.88 -0.89 4.50; H41 -1.49 -1.10 5.60; N42 -1.00 -1.15 3.54; C43 -1.09 -2.60 3.49; H44 -2.13 -2.93 3.30; H45 -0.75 -3.06 4.44; H46 -0.47 -3.00 2.67; W(s) -1.81 1.60 0.13; W(s) -0.90 -0.99 -0.02; W(s) 0.95 1.75 0.19; W(s) 1.80 -0.97 0.29; W(s) -4.59 1.66 0.01; W(s) -3.63 -0.95 0.03"}, "run_times": ["a search for a fragment's poses with the learned potential PET-MAD (146 atoms): 1,835 s on 16 vCPUs (Intel Xeon).", "relaxations with a learned potential, and not DFT (146 atoms): 34 s on one shared H100.", "rev-vdW-DF2 relaxation of a slab, 5 runs (100 to 146 atoms): 89 to 1,531 s each on 16 vCPUs (AMD EPYC, Intel Xeon).", "rev-vdW-DF2 single point on a slab, with a search for lower electronic states, 3 runs (100 to 146 atoms): 66 to 1,211 s each on 16 vCPUs (AMD EPYC, Intel Xeon).", "r²SCAN+rVV10 single point on a slab, with a search for lower electronic states, 2 runs (100 to 146 atoms): 318 to 385 s each on 16 vCPUs (AMD EPYC).", "optB88-vdW single point on a slab, with a search for lower electronic states, 2 runs (100 to 146 atoms): 130 to 211 s each on 16 vCPUs (AMD EPYC, Intel Xeon).", "RPBE single point on a slab, with a search for lower electronic states, 2 runs (100 to 146 atoms): 123 to 159 s each on 16 vCPUs (AMD EPYC, Intel Xeon).", "rev-vdW-DF2 force constants of an adsorbate by finite differences in the DFT code, 8 runs (146 atoms): 1,258 to 3,418 s each on 16 vCPUs (AMD EPYC, Intel Xeon)."]}